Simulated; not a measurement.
{"formula": "Ag2Au4Zn5", "space_group": "P2/m", "property": "electric field gradients and quadrupole couplings", "method": {"name": "r²SCAN", "program": "dft", "known_error": "These runs use's own PAW data, which differ from the ground state's."}, "notes": ["The gradients are for atoms at rest. Vzz is the tensor's principal value of largest size. A coupling is the size of eQVzz/h, for the isotope's tabulated quadrupole moment Q (Stone, IAEA, INDC(NDS)-0833, 2021). A site's number counts its element's sites in the structure's order.", "Spin–orbit coupling is left out, which can move the gradients at and beside Au. In our tests it moved some heavy elements' by next to nothing, and Bi's in Bi₂Se₃ by over half."], "caution": "Some of these results are doubtful; see the notes after them.", "structure": {"cell": {"a": 7.251, "b": 2.866, "c": 9.039, "beta": 105.68}, "sites": [["Ag", "2m", 0.3315, 0, 0.5976], ["Au", "2n", 0.2287, 0.5, 0.8685], ["Au", "2n", 0.2994, 0.5, 0.3101], ["Zn", "1a", 0, 0, 0], ["Zn", "2m", 0.0127, 0, 0.3545], ["Zn", "2m", 0.4306, 0, 0.1163]], "relaxed_in": "r²SCAN", "starting_structure": "a calculated one from the Alexandria database"}, "values": {"sites": {"Ag": {"Vzz_1e21_V_per_m2": -2.47, "asymmetry": 0.49}, "Au1": {"Vzz_1e21_V_per_m2": -12.2, "asymmetry": 0.1, "Vzz_axis": "along b (towards a neighbouring Au)", "isotope": "197Au", "quadrupole_coupling_size_MHz": 161, "highest_NQR_line_MHz": 80.6}, "Au2": {"Vzz_1e21_V_per_m2": 22.5, "asymmetry": 0.75, "Vzz_axis": "at 78° to its shortest bond (to Zn)", "isotope": "197Au", "quadrupole_coupling_size_MHz": 297, "highest_NQR_line_MHz": 162}, "Zn1": {"Vzz_1e21_V_per_m2": 7.85, "asymmetry": 0.38, "isotope": "67Zn", "quadrupole_coupling_size_MHz": 23.2, "highest_NQR_line_MHz": 6.76}, "Zn2": {"Vzz_1e21_V_per_m2": -4.22, "asymmetry": 0.13, "isotope": "67Zn", "quadrupole_coupling_size_MHz": 12.4, "highest_NQR_line_MHz": 3.72}, "Zn3": {"Vzz_1e21_V_per_m2": -3.3, "asymmetry": 0.21, "isotope": "67Zn", "quadrupole_coupling_size_MHz": 9.74, "highest_NQR_line_MHz": 2.9}}}, "ground_state": {"method": "r²SCAN", "program": "dft", "energy_above_hull_meV_per_atom": 56, "magnetic_order": "none"}, "notes_on_the_results": {"notes": ["At Au1, a coarser mesh of k-points changes the gradient by 5%.", "By Löwdin's projections in the DFT code, Au1's d orbitals hold 9.77 electrons, and dxy + dx²−y² − (dxz + dyz)/2 − dz² is +0.01, with z along the axis of Vzz; Au2's d orbitals hold 9.79 electrons, and dxy + dx²−y² − (dxz + dyz)/2 − dz² is −0.05, with z along the axis of Vzz. These counts move charge from anions to cations, so they compare only between sites with like neighbours, and to about 0.03 electron. A positive imbalance makes Vzz more positive, but uneven p orbitals, which aren't counted, often outweigh it.", "The gradient at Au1 and Au2 is less sure than the known error says. Those of linear gold(I) were 11 to 38% too small, and those of square-planar gold(III) up to 1.9 mm/s off, most of all where the measured one is near zero.", "At Ag, Zn1, Zn2 and Zn3, a coarser mesh of k-points may change the gradient by up to a quarter, or by 0.04 × 10²¹ V/m² where it is small."]}, "run_times": {"this_property": ["r²SCAN single point with electric field gradients (11 atoms, 1,050 k-points): 50 s on 16 vCPUs (Intel Xeon).", "r²SCAN single point with electric field gradients on a coarser k-mesh as a check (11 atoms, 480 k-points): 45 s on 4 vCPUs (Intel Xeon).", "r²SCAN single point (11 atoms, 480 k-points): 21 s on 16 vCPUs (AMD EPYC).", "Together these used 22 vCPU-minutes."]}}